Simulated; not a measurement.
{"formula": "CuP4N7", "space_group": "Pmn2_1", "property": "Seebeck coefficient against doping and temperature", "of": {"carriers": "holes"}, "method": {"name": "Boltzmann equation at a constant relaxation time, on HSE06's bands with spin–orbit coupling, as our own script fitted them to its levels and r²SCAN's", "program": "The DFT code and BoltzTraP2 26.3.1", "known_error": "In our only tests with gaps over 1 eV in r²SCAN, on three oxides and TiCoSb, whose gaps reach 2.2 eV, it fell short of all 14 measured coefficients, typically by a third. Our checks add no k-points between the lines that a note describes, so a value can occasionally be off by several times what they show, above all where many bands cross near an edge, as in a supercell."}, "notes": ["Each mass is that of one parabolic band with as many holes and the same conductivity or Seebeck coefficient.", "While one sign of carrier conducts, the coefficient depends on how the relaxation time changes with energy, and not on its length. The second set of values has scattering in proportion to the density of states, which in doped crystals missed measurements by more, nearly always falling short, and sometimes had the wrong sign.", "The highest power factor is sought among the dopings of 10¹⁷ to 10²¹ per cm³ that give the coefficient the carriers' own sign, and leave the Fermi level within 0.5 eV of the gap.", "Doping only moves the Fermi level in the static crystal's bands, which is crude at 10²¹ per cm³. Phonon drag and polarons are left out, and whether the crystal can be so doped or so heated isn't calculated.", "The remaining notes are on the crystal's structure and ground state.", "The gap in r²SCAN is typically 20 to 30% too narrow, by our tests."], "caution": "Some of these results are doubtful; see the notes after them.", "values": {"net_doping_per_cm3": [1e+18, 1e+19, 1e+20, 1e+21], "seebeck_coefficient_microvolt_per_K": {"300 K": [715, 516, 318, 126], "600 K": [767, 568, 370, 170], "900 K": [790, 592, 393, 192]}, "seebeck_coefficient_with_scattering_by_density_of_states_microvolt_per_K": {"300 K": [700, 502, 305, 120], "600 K": [757, 559, 360, 161], "900 K": [778, 580, 381, 178]}, "seebeck_coefficient_by_axis_microvolt_per_K": {"a": {"300 K": [666, 468, 270, 80], "600 K": [760, 562, 365, 188], "900 K": [825, 627, 430, 242]}, "b": {"300 K": [718, 520, 322, 128], "600 K": [767, 569, 370, 169], "900 K": [788, 589, 390, 188]}, "c": {"300 K": [null, null, null, null], "600 K": [null, null, null, null], "900 K": [null, null, null, null]}}, "conductivity_over_relaxation_time_1e18_per_ohm_m_s": {"300 K": [0.011, 0.11, 1.1, 11], "600 K": [0.0098, 0.098, 0.98, 9.2], "900 K": [0.0081, 0.081, 0.8, 7.4]}, "conductivity_over_relaxation_time_by_axis_1e18_per_ohm_m_s": {"a": {"300 K": [0.002, 0.02, 0.19, 1.3], "600 K": [0.0013, 0.013, 0.13, 1.1], "900 K": [0.0011, 0.011, 0.11, 1.1]}, "b": {"300 K": [0.032, 0.32, 3.2, 31], "600 K": [0.028, 0.28, 2.8, 26], "900 K": [0.023, 0.23, 2.3, 21]}, "c": {"300 K": [null, null, null, null], "600 K": [null, null, null, null], "900 K": [null, null, null, null]}}, "fermi_level_below_the_valence_band_top_eV": {"300 K": [-0.16, -0.1, -0.04, 0.05], "600 K": [-0.36, -0.24, -0.12, 0.02], "900 K": [-0.58, -0.4, -0.22, -0.03]}, "conductivity_mass_in_electron_masses": {"300 K": [2.5, 2.5, 2.5, 2.6], "600 K": [2.9, 2.9, 2.9, 3.1], "900 K": [3.5, 3.5, 3.5, 3.8]}, "seebeck_mass_in_electron_masses": {"300 K": [5.6, 5.5, 5.5, 4.8], "600 K": [4.2, 4.2, 4.1, 3.7], "900 K": [3.3, 3.3, 3.3, 3.0]}, "highest_power_factor_over_relaxation_time_1e10_W_per_m_K2_s": {"300 K": 18, "600 K": 27, "900 K": 27}, "doping_at_that_power_factor_per_cm3": {"300 K": 6e+20, "600 K": 8e+20, "900 K": 1e+21}, "seebeck_coefficient_at_that_power_factor_microvolt_per_K": {"300 K": 169, "600 K": 187, "900 K": 195}, "gap_of_these_bands_eV": 4.44}, "structure": {"cell": {"a": 12.076, "b": 4.962, "c": 4.647}, "sites": [["Cu", "2a", 0, 0.1624, 0], ["P", "4b", 0.1197, 0.6686, 0.0815], ["P", "4b", 0.2491, 0.8242, 0.553], ["N", "2a", 0, 0.7665, 0.9732], ["N", "4b", 0.1384, 0.7311, 0.4125], ["N", "4b", 0.1413, 0.3553, 1.0002], ["N", "4b", 0.2179, 0.8693, 0.9096]], "relaxed_in": "r²SCAN", "starting_structure": "a calculated one from the Alexandria database"}, "ground_state": {"method": "r²SCAN", "program": "dft", "energy_above_hull_meV_per_atom": 22, "magnetic_order": "none"}, "notes_on_the_results": {"notes": ["The bands are r²SCAN's, corrected by a fit to HSE06's own levels at 38 k-points. Near the edges the fit misses a point that is left out of it by about 3 meV, on average.", "The bands have a gap of 4.44 eV, against a gap of 3.17 eV in r²SCAN with spin–orbit coupling.", "The sums count the calculated bands' states within 1.2 eV of the band edges, with BoltzTraP2's limit on the Fermi function's argument (fd._FD_XMAX) set to 60. For the second set, our script finds the mean squared velocity at each energy in bins of 0.005 meV, on up to eight randomly shifted k-meshes.", "BoltzTraP2 interpolated the bands from 900 k-points that symmetry leaves distinct, and misses further points near the edges by about 1 meV. The crystal's lattice planes lie up to 12.1 Å apart, so each k-point near a band edge was put on a line of 16 across the zone, at right angles to those planes. As a check, the sums were repeated with lines of half as many, and with a Fourier series that is smoother from one line to the next, each time with other random shifts. That changes the given tables of Seebeck coefficients and conductivities by 4% or less, with a coefficient's size taken as at least 86 μV/K and at most 500. The values along an axis are null wherever it conducts under 2% as well as the best, since the fit's errors of a few meV can exceed the bands' own dispersion along it.", "The values without an axis are for grains of all orientations side by side. It can conduct under 5% as well along a and along c as it does at best, so the coefficient there is of little use."]}, "run_times": {"this_property": ["r²SCAN+SOC single point with band energies, 5 runs (24 atoms, 32 k-points): from 23 s (bands at 8 k-points) to 2.4 min (bands at 81 k-points) on 16 vCPUs (Intel Xeon), summing to 6.9 min.", "Gaussian-process model of a hybrid's correction to the bands, 3 runs: 2 to 3 s each on 4 vCPUs (Intel Xeon), summing to 7 s.", "HSE06+SOC single point with band energies, 3 runs (24 atoms, 18 k-points, light settings): from 4.0 min to 7.4 min (both of those: bands at 9 k-points) on 16 vCPUs (Intel Xeon), summing to 17 min.", "r²SCAN+SOC single point with band energies, 7 runs (24 atoms, 32 k-points): from 1.8 min (bands at 99 k-points) to 7.8 min (bands at 100 k-points) on 16 vCPUs (Intel Xeon), summing to 23 min.", "BoltzTraP2, band interpolation and Boltzmann transport, 3 runs (24 atoms, 32 bands): from 37 s (482 irreducible k-points) to 53 s (900 irreducible k-points) on 4 vCPUs (AMD EPYC), summing to 2.2 min.", "Together these used 13 vCPU-hours."]}}